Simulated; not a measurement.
{"formula": "Sr2Au6ZnAl", "space_group": "C2/m", "property": "optical response and colour of a metal", "method": {"name": "r²SCAN", "program": "dft", "known_error": "In our tests on 21 metals, its reflectance near 633 nm missed the measured one by 4 percentage points in the median, but by 19 to 28 in copper, TiN and AuAl₂, and in an earlier test by 38 in VN."}, "notes": ["The spectrum is that of independent particles, without local fields or spin–orbit coupling. The free electrons' damping isn't calculated, but taken as 0.1 eV. The transitions between bands are smeared by 0.1 eV, and their lifetimes, which would smooth peaks and dips, are left out.", "A reflectance is a flat surface's at normal incidence, and the colour is that of its mirror reflection in daylight. They and ε are means over polarisations. The film is free-standing and has that mean ε, and the sunlight is AM1.5G. The sphere is far smaller than the wavelength, and a value for a range is a mean over photon energy.", "r²SCAN puts the filled d bands of Au too high, so any transitions from them begin too low, in a true metal by some tenths of an eV.", "The lowest plasmon is taken as the first energy at which ε₁ rises through zero with an ε₂ under 2, or under 5 if that zero is sharp."], "structure": {"cell": {"a": 12.635, "b": 5.699, "c": 8.612, "beta": 131.81}, "sites": [["Sr", "4i", 0.2549, 0, 0.8053], ["Au", "4i", 0.2492, 0, 0.3723], ["Au", "8j", 0.0124, 0.2478, 0.267], ["Zn", "2a", 0, 0, 0], ["Al", "2d", 0, 0.5, 0.5]], "relaxed_in": "r²SCAN", "starting_structure": "a calculated one from the Alexandria database"}, "values": {"unscreened_plasma_energy_of_free_electrons_eV": 4.22, "least_unscreened_plasma_energy_over_polarisations_eV": 3.37, "polarisation_of_plasmon_and_onset": "in the direction in which the crystal conducts best", "lowest_plasmon_eV": null, "interband_onset_eV": null, "reflectance_percent": {"450 nm": 62, "550 nm": 62, "633 nm": 65, "650 nm": 66}, "permittivity_at_633_nm": {"ε1": -9.2, "ε2": 14}, "interband_ε2": {"0.5 eV": 79, "0.75 eV": 40, "1 eV": 37, "1.25 eV": 31, "1.5 eV": 22, "2 eV": 14, "3 eV": 5.3, "5 eV": 4.3}, "plasmonic_quality_−ε1/ε2_at_633_nm": 0.65, "colour_CIELAB": {"L*": 83, "a*": 1, "b*": 1, "C*": 2}, "sunlight_absorbed_by_an_opaque_piece_percent": 33, "daylight_through_a_10_nm_film_percent": 31, "width_of_hyperbolic_range_eV": 0.0, "absorption_of_a_small_sphere_in_water_um2_per_um3": {"400 to 700 nm": 27, "700 to 1350 nm": 4.5}, "mean_interband_ε2_from_800_to_2500_nm": 38}, "ground_state": {"method": "r²SCAN", "program": "dft", "energy_above_hull_meV_per_atom": 79, "magnetic_order": "none"}, "notes_on_the_results": {"notes": ["The free electrons' plasma energy is 4.22 eV (4.6 at 17° from c, 4.6 along b and 3.4 at 58° from a). The plasmon is given for light polarised in the direction in which the crystal conducts best. That polarisation's ε₁ first rises through zero at 4.01 eV, but with an ε₂ of 3.5 that is too damped to count as a plasmon. With such a loss a zero counts only if its width is under a fifth of its energy, and this one's width is 2.43 eV. That polarisation has no plasmon up to 22 eV.", "For light polarised in the direction in which the crystal conducts best, the ε₂ of the transitions between bands is already over 1 at 0.3 eV, the lowest energy that is looked at, so no onset is given.", "At 633 nm, depending on the polarisation, the reflectance runs from 63 to 70%, a contrast of 7 points.", "Between 0.5 and 5 eV, a small sphere of it in water absorbs with its most prominent peak at 3.64 eV, where its cross-section for each volume is 80 μm² per μm³ and ε is −1.7 + 3.4i for the polarisation that absorbs most. The sphere's plasmon needs ε₁ near −3.5 and a small ε₂.", "From 4.00 eV to 5.76 eV, ε₁ is negative for one polarisation and positive for another, and that is the widest of several such stretches. But to count as hyperbolic it has to be larger in size than ε₂ in both, and no such range is 0.05 eV wide. Within that stretch it comes nearest at 4.59 eV, where ε is −0.93 + 5.0i nearly perpendicular to the bc plane and 0.78 + 4.2i at 3° from c."]}, "run_times": {"this_property": ["r²SCAN single point with independent-particle optics (10 atoms, 288 k-points, 144-point k-mesh for the optics, 151 bands, k·p interpolation between the k-points): 45 s on 16 vCPUs (Intel Xeon)."]}}